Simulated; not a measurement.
{"formula": "CePtH5", "space_group": "Imm2", "property": "effective masses", "method": {"name": "r²SCAN without spin–orbit coupling or phonons, as the bare bands' conductivity masses, averaged over each edge's carriers at 300 K", "program": "The DFT code and BoltzTraP2 26.3.1", "known_error": "We have no test on magnets or on f bands, whose masses depend strongly on the functional."}, "notes": ["A carrier's mass is the harmonic mean over directions.", "The distance to the next band is the least at one k-point, among the states within 0.1 eV of the edge.", "Spin–orbit coupling on its heavy atoms can change the masses markedly.", "The moments are held in their order, which a real crystal may have lost at 300 K. Another order, even of nearly the same energy, can halve or double a heavy mass.", "The remaining notes are on the crystal's structure and ground state.", "r²SCAN leaves the 4f electron of trivalent Ce at the Fermi level, which can make an insulator a metal. A partly filled 4f shell has several states in r²SCAN, and a calculation can end in one that is up to 0.1 eV per atom above the lowest.", "Beside the open 4f shell of trivalent Ce, Eu or Yb, the gap in r²SCAN usually opens at the 4f levels, and was 4 to 8 times too narrow in our tests on five oxides.", "r²SCAN can choose the wrong magnetic order, or give one to a crystal that really has none."], "caution": "Some of these results are doubtful; see the notes after them.", "values": {"electron_mass_mₑ": 0.77, "electron_masses_by_direction_mₑ": {"along a": 0.55, "along b": 0.63, "along c": 2.0}, "electron_density_of_states_mass_mₑ": 1.7, "effective_density_of_conduction_states_at_300_K_per_cm3": 5.5e+19, "distance_to_the_next_conduction_band_of_its_spin_eV": 0.16, "hole_mass_mₑ": 0.81, "hole_masses_by_direction_mₑ": {"along c": 0.33, "along a": 3.1, "along b": 3.1}, "hole_density_of_states_mass_mₑ": 1.6, "effective_density_of_valence_states_at_300_K_per_cm3": 5e+19, "distance_to_the_next_valence_band_of_its_spin_eV": 0.42}, "structure": {"cell": {"a": 4.563, "b": 6.71, "c": 4.7}, "sites": [["Ce", "2a", 0, 0, 0], ["Pt", "2b", 0, 0.5, -0.0115], ["H", "2b", 0, 0.5, 0.3669], ["H", "8e", 0.2377, 0.1665, 0.468]], "relaxed_in": "r²SCAN", "starting_structure": "a guess, made by putting other elements into another crystal's structure, and relaxing or resizing it with learned potentials"}, "ground_state": {"method": "r²SCAN", "program": "dft", "energy_above_hull_meV_per_atom": 0, "magnetic_order": "antiferromagnetic"}, "notes_on_the_results": {"notes": ["The conduction band may be cerium's 4f, which r²SCAN misplaces.", "The magnetic cell is twice as large as the crystal's primitive cell. That folds the bands, so the next band can be the same one, brought from another wavevector."]}, "run_times": {"this_property": ["r²SCAN single point with band energies, 5 runs (14 atoms, 720 k-points, spin-polarised): from 49 s (bands at 293 k-points) to 2.1 min (bands at 320 k-points) on 16 vCPUs, summing to 7.6 min.", "BoltzTraP2, band interpolation and Boltzmann transport (14 atoms, 10 bands, 631 irreducible k-points): 10 s on 4 vCPUs (AMD EPYC).", "Together these used 2.0 vCPU-hours."]}}